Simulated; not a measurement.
{"formula": "GdCo3P2", "space_group": "Pmmn", "property": "magnetic ground state among collinear orders", "method": {"name": "r²SCAN", "program": "dft", "known_error": "On metals of V to Ni other than oxides and halides in our tests, it told rightly whether a magnet has a net moment or is an antiferromagnet in 82 of 96, made strong magnets' net moments 14% too large on average, and gave moments to 13 of 22 that have no magnetic order. Its competing phases and elements may have used any of our builds. Put on one zero, their energies agreed within 0.13 meV per atom in nine of ten, but about one magnetic run in fifty ended in another state."}, "notes": ["The moments are spins alone, and a site's is that within a sphere whose radius is about 0.4 of its atom's shortest bond.", "A label such as Gd1 counts that element's sites, in the structure's order.", "The polarisation is averaged over about 0.1 eV.", "Moments that are too large can reverse the polarisation's sign, as they do in iron.", "r²SCAN puts the magnetic metals Cr, Fe and Co too low in energy beside many of their compounds, so one that has been made can seem unstable, most of all where that element is among its competing phases.", "In our tests r²SCAN made most magnetic metals' net moments too large, a few by over half. A weak moment can be several times too large, and even a large one may not be real."], "caution": "Some of these results are doubtful; see the notes after them.", "structure": {"origin_choice": 2, "cell": {"a": 3.712, "b": 10.449, "c": 12.169}, "sites": [["Gd", "2a", 0.25, 0.25, 0.0219], ["Gd", "4e", 0.25, 0.0674, 0.2935], ["Co", "2a", 0.25, 0.25, 0.4874], ["Co", "2b", 0.25, 0.75, 0.3462], ["Co", "2b", 0.25, 0.75, 0.7966], ["Co", "4e", 0.25, 0.1314, 0.7885], ["Co", "4e", 0.25, 0.5476, 0.0701], ["Co", "4e", 0.25, 0.5833, 0.5047], ["P", "2b", 0.25, 0.75, 0.1588], ["P", "2b", 0.25, 0.75, 0.6167], ["P", "4e", 0.25, 0.0965, 0.6054], ["P", "4e", 0.25, 0.5577, 0.8856]], "relaxed_in": "r²SCAN", "starting_structure": "a calculated one from the Open Quantum Materials Database"}, "values": {"magnetic_order": "ferrimagnetic", "kind_of_order_is_decided_in_this_method": false, "net_moment_μB_per_formula_unit": 8.27, "magnetisation_T": 1.22, "site_moments_μB": {"Gd1": 7.02, "Gd2": 7.0, "Co1": 0.28, "Co2": 1.51, "Co3": -0.47, "Co4": 0.85, "Co5": 0.32}, "spin_polarisation_at_fermi_level_percent": 41, "list_of_orders": [{"order": "parallel spins on Gd1, Gd2, Co2 and Co4 with Co3 opposed", "energy_meV_per_magnetic_atom": 0}, {"order": "spins opposed in all of the Co5–Co5 pairs at 2.71 Å, none of the Co3–Co5 pairs at 3.94 Å, none of the Gd2–Gd2 pairs at 3.82 Å, none of the Gd1–Gd2 pairs at 3.82 Å and all at 5.40 Å", "energy_meV_per_magnetic_atom": 2.1}, {"order": "spins opposed in none of the Co5–Co5 pairs at 2.71 Å, all of the Co3–Co5 pairs at 3.94 Å, none of the Gd2–Gd2 pairs at 3.82 Å, all of the Gd1–Gd2 pairs at 3.82 Å and all at 5.40 Å", "energy_meV_per_magnetic_atom": 2.5}]}, "ground_state": {"method": "r²SCAN", "program": "dft", "energy_above_hull_meV_per_atom": 8}, "notes_on_the_results": {"notes": ["By their coarse meshes of k-points, the list's energies can be several meV off.", "The magnetic order is undecided, since the lowest states are too close to rank with confidence. One of them has opposed spins and no net moment, and the values are for another.", "This is the lowest state found from 64 collinear starts. The list's distances and energies, per magnetic atom, are from rougher runs with fewer k-points, on the structure relaxed from parallel spins. With the two compared states relaxed and with the full k-points, the best other state whose large spins aren't parallel lies 0.8 meV per magnetic atom higher. The list leaves out further states, from +3.4 up. The atoms that count as magnetic here are all of the Gd and 1/3 of the Co."]}}